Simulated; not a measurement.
{"formula": "MgMn2S4", "space_group": "I4_1/amd", "property": "relaxed structure and formation energy", "method": {"name": "r²SCAN", "program": "dft", "known_error": "On magnetic metals in our tests, it missed measured formation enthalpies by 0.08 eV per atom and volumes by 2% on average. Its competing phases and elements may have used any of our builds. Put on one zero, their energies agreed within 0.13 meV per atom in nine of ten, but about one magnetic run in fifty ended in another state."}, "notes": ["A learned potential took the relaxation's first steps, and DFT finished it. No distortion of lower symmetry was looked for, except any that an order of spins or orbitals brings, so the crystal may be unstable against one.", "The hull is built from a list of measured and predicted phases of these elements, in the same method. Most of those were relaxed by a learned potential and then loosely by DFT, which in a few left the potential's cell as it was.", "In our tests the cohesive energies of 22 transition metals missed by 0.4 eV per atom on average, and a compound carries its elements' errors in proportion.", "The states at the Fermi level are averaged over about 0.1 eV.", "The formation energy is relative to hcp Mg, antiferromagnetic δ-Mn (lower in r²SCAN than its usual form) and orthorhombic S₈.", "Without a U, r²SCAN can turn an insulating sulfide or selenide with moments into a metal, as r²SCAN did GaV₄S₈ in our tests, though most such metals had no gap in HSE06 either.", "r²SCAN can give a metal moments that are too large, or that the real one lacks, and can choose the wrong order."], "caution": "Some of these results are doubtful; see the notes after them.", "values": {"formation_energy_eV_per_atom": -1.073, "energy_above_hull_meV_per_atom": 61, "cohesive_energy_eV_per_atom": 3.93, "band_gap_eV": 0.0, "states_at_fermi_level_per_eV_per_atom": 0.27, "unenhanced_sommerfeld_coefficient_mJ_per_K2_per_mol_of_atoms": 0.63, "density_g_per_cm3": 3.23, "volume_Å3_per_atom": 19.27, "magnetic_order": "antiferromagnetic", "kind_of_order_is_decided_in_this_method": true, "net_moment_μB_per_formula_unit": 0.0, "dimensions_of_bonding": 3, "is_polar": false, "nearest_neighbours_Å": {"Mn–S": 2.36, "Mg–S": 2.43}, "neighbours": {"Mg": "4 S at 2.43 Å [MgS₄ tetrahedron, angles 106 to 117°]", "Mn": "6 S (2 at 2.36 and 4 at 2.51 Å) [MnS₆ octahedron, angles 83 to 97°]", "S": "3 Mn (1 at 2.36 and 2 at 2.51 Å) and 1 Mg at 2.43 Å"}, "shortest_distances_of_other_pairs_Å": {"Mn–Mn": 3.58}, "lowest_mixture_of_other_formulas": [{"formula": "MnS2", "space_group": "P-3m1", "share_of_atoms": 0.429, "formation_energy_eV_per_atom": -0.782, "structure_is_by_analogy": true}, {"formula": "MgS", "space_group": "Fm-3m", "share_of_atoms": 0.286, "formation_energy_eV_per_atom": -1.677, "structure_is_from": "the Materials Project"}, {"formula": "MnS", "space_group": "F-43m", "share_of_atoms": 0.286, "formation_energy_eV_per_atom": -1.12, "structure_is_from": "the Materials Project"}], "energy_above_that_mixture_meV_per_atom": 61}, "structure": {"origin_choice": 2, "cell": {"a": 7.478, "c": 9.647}, "sites": [["Mg", "4a", 0, 0.75, 0.125], ["Mn", "8d", 0, 0, 0.5], ["S", "16h", 0, 0.0268, 0.2567]], "relaxed_in": "r²SCAN", "before_relaxation": {"source": "a calculated one from the Materials Project", "space_group": "Fd-3m", "origin_choice": 2, "cell": {"a": 10.309}, "sites": [["Mg", "8a", 0.125, 0.125, 0.125], ["Mn", "16d", 0.5, 0.5, 0.5], ["S", "32e", 0.262, 0.262, 0.262]]}}, "notes_on_the_results": {"notes": ["The crystal's relaxation began in space group Fd-3m with 14 atoms in the primitive cell, and didn't keep that symmetry.", "Through its 4 S, Mg shares corners with 12 Mn. Through its 6 S, Mn shares edges with 6 Mn, and corners with 6 Mg.", "Another structure of this formula, one from the Materials Project in space group Imma, lies 19 meV per atom below the crystal. That structure has a formation energy of −1.092 eV per atom and 18.9 Å³ per atom, and is listed with 14 atoms in its primitive cell. On its own mesh of k-points, that structure's gap is 0.1 eV in r²SCAN (a full calculation may find another magnetic order, and a gap that differs by about 1 eV).", "The MnS in the mixture lies 45 meV per atom below its usual form, which is in space group Fm-3m (COD 9008675).", "Against the structure on which the magnetic orders were first compared, the lowest one's relaxation strains the crystal by up to 6.5% and shifts atoms by up to 0.06 Å.", "It has no gap, as the valence and conduction bands overlap, by at least 0.44 eV."]}, "run_times": {"relaxation_and_ground_state": ["The learned potential PET-OMat, first guess at the structure, which DFT may not use (14 atoms): 7 s on 4 vCPUs (AMD EPYC).", "r²SCAN single point, 5 runs (14 atoms, spin-polarised): from 12 s (4×4×4 k-mesh) to 23 s (7×7×7 k-mesh) on 4 vCPUs (Intel Xeon), summing to 75 s.", "r²SCAN single point, 5 runs (spin-polarised): from 7 s (14 atoms, 5×5×5 k-mesh, light settings) to 28 s (14 atoms, 7×7×7 k-mesh) on 16 vCPUs (Intel Xeon), summing to 71 s.", "r²SCAN relaxation, 3 runs (14 atoms, spin-polarised): from 10 s (144 k-points, 3 steps) to 18 s (5×5×5 k-mesh, 5 steps) on 16 vCPUs (Intel Xeon), summing to 45 s.", "r²SCAN single point with band energies, 3 runs (14 atoms, 7×7×7 k-mesh, spin-polarised): from 16 s (bands at 37 k-points) to 34 s (bands at 153 k-points) on 16 vCPUs, summing to 67 s.", "Together these used 54 vCPU-minutes."]}}